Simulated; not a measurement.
{"formula": "Ti5V(PO4)6", "space_group": "P1", "property": "relaxed structure and formation energy", "method": {"name": "r²SCAN+U (U = 1.4 eV on Ti and 1 eV on V)", "program": "dft", "known_error": "On oxides and halides with a U in our tests, it missed measured formation enthalpies by 0.03 eV per atom and volumes by 1% on average. Its competing phases and elements may have used any of our builds. Put on one zero, their energies agreed within 0.13 meV per atom in nine of ten, but about one magnetic run in fifty ended in another state."}, "notes": ["A learned potential took the relaxation's first steps, and DFT finished it. No distortion of lower symmetry was looked for, except any that an order of spins or orbitals brings, so the crystal may be unstable against one.", "The hull is built from a list of measured and predicted phases of these elements, in the same method. Most of those were relaxed by a learned potential and then loosely by DFT, which in a few left the potential's cell as it was.", "The energies of the metals with a U, and of O₂, F₂ and Cl₂, each have a shift that is fitted to measured formation enthalpies.", "A label such as Ti1 counts that element's sites, in the structure's order.", "The formation energy is relative to Ti's fitted energy, V's fitted energy, black P (measured enthalpies usually start from red P or else from white P, which lies higher) and O₂'s fitted energy.", "Its gap is called direct or indirect in the zone of the magnetic cell, which is twice as large as the crystal's primitive cell and folds its bands.", "In our tests on oxides, the gap in r²SCAN with a U missed measured ones by 0.5 eV on average, and was about as often too wide as too narrow.", "r²SCAN+U can choose the wrong magnetic order, or give one to a crystal that really has none.", "With a U, an order of the d orbitals can distort a crystal far more than it really does."], "caution": "Some of these results are doubtful; see the notes after them.", "values": {"formation_energy_eV_per_atom": -2.78, "energy_above_hull_meV_per_atom": 51, "band_gap_eV": 0.59, "gap_is_direct": true, "least_direct_gap_eV": 0.59, "density_g_per_cm3": 3.24, "volume_Å3_per_atom": 12.25, "magnetic_order": "antiferromagnetic", "kind_of_order_is_decided_in_this_method": false, "net_moment_μB_per_formula_unit": 0.0, "dimensions_of_bonding": 3, "is_polar": true, "nearest_neighbours_Å": {"P–O": 1.5, "Ti–O": 1.93, "V–O": 1.93}, "neighbours": {"Ti1": "6 O at 2.07 to 2.15 Å [TiO₆ octahedron, angles 74 to 104°]", "Ti2": "6 O at 1.96 to 2.15 Å [TiO₆ octahedron, angles 78 to 100°]", "Ti3 and Ti5": "6 O at 1.93 to 2.08 Å [TiO₆ octahedron, angles 80 to 100°]", "Ti4": "6 O at 2.13 to 2.19 Å [TiO₆ octahedron, angles 77 to 104°]", "V": "6 O at 1.93 to 2.11 Å [VO₆ octahedron, angles 78 to 98°]", "P1, P2, P3, P4, P5 and P6": "4 O at 1.50 to 1.57 Å", "O1, O5, O6, O9, O10, O13, O14, O18 and O21": "1 P at 1.55 to 1.57 Å and 2 Ti at 2.05 to 2.19 Å", "O2, O17 and O22": "1 P at 1.56 to 1.57 Å, 1 V at 2.04 to 2.11 Å and 1 Ti at 2.07 to 2.15 Å", "O3, O4, O7, O8, O11, O12, O16, O20 and O23": "1 P at 1.51 to 1.52 Å and 1 Ti at 1.93 to 1.97 Å (P–O–Ti 150 to 153°)", "O15, O19 and O24": "1 P at 1.50 to 1.51 Å and 1 V at 1.93 to 1.97 Å (P–O–V 152 to 155°)"}, "shortest_distances_of_other_pairs_Å": {"Ti–Ti": 2.87, "Ti–V": 2.9}, "lowest_mixture_of_other_formulas": [{"formula": "TiPO4", "space_group": "Cmcm", "share_of_atoms": 0.833, "formation_energy_eV_per_atom": -2.883, "structure_is_from": "the Materials Project"}, {"formula": "VPO4", "space_group": "Cmcm", "share_of_atoms": 0.167, "formation_energy_eV_per_atom": -2.574, "structure_is_from": "the Materials Project"}], "energy_above_that_mixture_meV_per_atom": 51}, "structure": {"cell": {"a": 8.364, "b": 8.408, "c": 8.456, "alpha": 61.93, "beta": 62.29, "gamma": 62.3}, "sites": [["Ti", "1a", 0, 0, 0], ["Ti", "1a", 0.1412, 0.1419, 0.1413], ["Ti", "1a", 0.3562, 0.3578, 0.3539], ["Ti", "1a", 0.4977, 0.4999, 0.4968], ["Ti", "1a", 0.6401, 0.6393, 0.6393], ["V", "1a", 0.8548, 0.8587, 0.8562], ["P", "1a", 0.0398, 0.748, 0.4559], ["P", "1a", 0.2455, 0.5468, 0.9532], ["P", "1a", 0.4558, 0.0401, 0.7458], ["P", "1a", 0.5462, 0.9564, 0.2457], ["P", "1a", 0.7476, 0.457, 0.0392], ["P", "1a", 0.9547, 0.2456, 0.5439], ["O", "1a", 0.0511, 0.9051, 0.2573], ["O", "1a", 0.0914, 0.747, 0.9391], ["O", "1a", 0.1087, 0.3189, 0.5039], ["O", "1a", 0.1722, 0.3938, 0.9922], ["O", "1a", 0.2415, 0.5964, 0.4353], ["O", "1a", 0.255, 0.0513, 0.9006], ["O", "1a", 0.3171, 0.5043, 0.1081], ["O", "1a", 0.395, 0.9953, 0.1704], ["O", "1a", 0.3994, 0.5634, 0.7562], ["O", "1a", 0.4383, 0.24, 0.594], ["O", "1a", 0.4973, 0.8875, 0.6727], ["O", "1a", 0.5021, 0.1098, 0.3191], ["O", "1a", 0.5619, 0.7567, 0.3986], ["O", "1a", 0.5947, 0.4383, 0.2368], ["O", "1a", 0.6081, 0.9997, 0.8206], ["O", "1a", 0.6754, 0.497, 0.8857], ["O", "1a", 0.7477, 0.9454, 0.0932], ["O", "1a", 0.7543, 0.3984, 0.5613], ["O", "1a", 0.8175, 0.6124, 0.0005], ["O", "1a", 0.8883, 0.6724, 0.4932], ["O", "1a", 0.9026, 0.2571, 0.0541], ["O", "1a", 0.9426, 0.0896, 0.7427], ["O", "1a", 0.995, 0.1744, 0.3911], ["O", "1a", 0.9982, 0.8166, 0.6099]], "relaxed_in": "r²SCAN+U (U = 1.4 eV on Ti and 1 eV on V)", "before_relaxation": {"source": "a calculated one from the Alexandria database", "space_group": "R3", "cell": {"a": 8.783, "c": 20.063}, "sites": [["Ti", "3a", 0, 0, 0], ["Ti", "3a", 0, 0, 0.1377], ["Ti", "3a", 0, 0, 0.3595], ["Ti", "3a", 0, 0, 0.4981], ["Ti", "3a", 0, 0, 0.6372], ["V", "3a", 0, 0, 0.8622], ["P", "9b", 0.0002, 0.2899, 0.249], ["P", "9b", 0.0433, 0.6668, 0.4156], ["O", "9b", 0.0078, 0.8048, 0.812], ["O", "9b", 0.0119, 0.8284, 0.4244], ["O", "9b", 0.0187, 0.1917, 0.9306], ["O", "9b", 0.0213, 0.1986, 0.3102], ["O", "9b", 0.147, 0.6771, 0.3526], ["O", "9b", 0.1481, 0.4669, 0.8527], ["O", "9b", 0.1634, 0.6833, 0.737], ["O", "9b", 0.164, 0.4783, 0.2369]]}}, "notes_on_the_results": {"notes": ["The crystal's structure is within 0.1 Å of space group R3.", "The crystal's relaxation began in space group R3 with 36 atoms in the primitive cell, and didn't keep that symmetry.", "Through its 6 O, Ti1 shares faces with 1 Ti and 1 V, and corners with 6 P. Through their 6 O, Ti2, Ti3 and Ti5 each share a face with 1 Ti, and corners with 6 P. Through its 6 O, Ti4 shares faces with 2 Ti, and corners with 6 P. Through its 6 O, V shares a face with 1 Ti, and corners with 6 P. Through its 4 O, each P shares corners with 5 Ti and 1 V.", "No other structure of this formula was found to lie lower.", "The magnetic order is undecided, since the lowest states are too close to rank with confidence.", "Against the structure on which the magnetic orders were first compared, the lowest one's relaxation strains the crystal by up to 1.8% and shifts atoms by up to 0.14 Å.", "Occupations of the d shells' natural orbitals, out of 1 for each spin, with U = 1.4 eV on Ti and 1 eV on V: Ti1, majority 0.97, 0.21, 0.18, 0.09 × 2 and minority 0.19, 0.17, 0.12, 0.08, 0.06; Ti2, majority 0.93, 0.21, 0.20, 0.11 × 2 and minority 0.20, 0.19, 0.10 × 2, 0.07; Ti3, majority 0.80, 0.22 × 2, 0.12 × 2 and minority 0.21 × 2, 0.11 × 2, 0.07; Ti4, majority 0.99, 0.48, 0.16, 0.15, 0.06 and minority 0.15, 0.14, 0.05 × 2, 0.04. Other sites are left out.", "The electrons with a U may settle in several states, and this is the lowest that a search found in this cell. The orbitals with a U have less symmetry than the starting structure, and the atoms were free to follow."]}, "run_times": {"relaxation_and_ground_state": ["The learned potential PET-OMat, first guess at the structure, which DFT may not use (36 atoms): 13 s on 4 vCPUs (AMD EPYC).", "r²SCAN+U single point, 12 runs (spin-polarised): from 55 s (36 atoms, 3×3×3 k-mesh) to 8.2 min (72 atoms, 24 k-points, light settings) on 16 vCPUs (AMD EPYC), summing to 56 min.", "r²SCAN+U single point, 11 runs (72 atoms, 24 k-points, spin-polarised, light settings): 2.7 to 28 min each on 32 vCPUs, summing to 2.6 h.", "r²SCAN+U search for the lowest filling of the orbitals, 2 runs (36 atoms, spin-polarised, light settings): 7.0 min (8 k-points) and 32 min (9 k-points) on 4 vCPUs (AMD EPYC).", "r²SCAN+U search for the lowest filling of the orbitals (72 atoms, 4 k-points, spin-polarised, light settings): 1.9 min on 16 vCPUs (AMD EPYC).", "r²SCAN+U single point, 56 runs: from 29 s (72 atoms, 8 k-points, spin-polarised, light settings) to 16 min (72 atoms, 54 k-points, spin-polarised) on 16 vCPUs (AMD EPYC), summing to 2.5 h.", "r²SCAN+U single point (72 atoms, 24 k-points, spin-polarised, light settings): 4.7 min on 32 vCPUs (Intel Xeon).", "r²SCAN+U relaxation, 10 runs (spin-polarised): from 4.8 min (36 atoms, 48 k-points, 6 steps) to 63 min (72 atoms, 48 k-points, 22 steps) on 16 vCPUs (AMD EPYC), summing to 3.2 h.", "r²SCAN+U single point, with its SCF unconverged, 6 runs (72 atoms, 24 k-points, spin-polarised, light settings): 9.3 to 13 min each on 16 vCPUs (AMD EPYC), summing to 67 min.", "r²SCAN+U relaxation, with its SCF unconverged (36 atoms, 108 k-points, spin-polarised): 12 min on 16 vCPUs (AMD EPYC).", "r²SCAN+U relaxation (36 atoms, 108 k-points, spin-polarised, 2 steps): 15 min on 32 vCPUs (AMD EPYC).", "r²SCAN+U single point with band energies, 2 runs (72 atoms, 54 k-points, spin-polarised): 3.8 min (bands at 53 k-points) and 9.0 min (bands at 114 k-points) on 16 vCPUs (AMD EPYC).", "Together these used 228 vCPU-hours."]}}